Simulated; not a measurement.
{"material": "amorphous Nb₀.₆Si₀.₄O₂.₃ on Ge", "family": "amorphous insulators on silicon, germanium and other cubic channels", "design": {"channel": "Ge", "host": "Nb", "guest": "Si", "share": 0.4, "nitrogen": 0}, "what": "one periodic stack of amorphous Nb₀.₆Si₀.₄O₂.₃ and Ge(001), with two interfaces", "formula": "Nb24Ge88O108Si16", "method": "A stack is periodic, with two abrupt interfaces on Ge(001), and has no native oxide, interlayer, hydrogen or fixed charge. The insulator has just enough extra anions to take the electrons of the faces' cut bonds. The insulator was melted and quenched between the faces by the learned potential PET-MAD, with every mass set to 25 u, under restraints that keep the channel whole, its back bonds free of anions, the anions apart and the film unpolarised. Then r²SCAN relaxed it for up to about eight steps at one k-point, with the channel's inner planes held, and lined up the two sides by the potentials at their atoms. The insulator's edges are medians over 6 cells of the glass alone, which PET-MAD quenched and r²SCAN relaxed. They are from PBE0 with 1/ε∞ of exact exchange, in one snapshot of PET-MAD's zero-point and 300 K vibrations. The channel's edges are HSE06's at r²SCAN's lattice, with the valence edge raised as spin–orbit coupling raises r²SCAN's. The code is our DFT code, but for the channel's lattice and spin–orbit shift and the glass's ε∞, which are VASP's.", "check_against_measurements": {"summary": "This method failed its check, against internal photoemission from one group on 12 channels and photoemission from seven groups on silicon. Between channels, a change in the insulator's conduction edge over the channel's valence edge was 0.68 eV off (root mean square), where 0.5 was allowed and predicting no change gives 0.70. A change of insulator was 0.69 eV off for electrons, against 0.64, and 0.87 for holes, against 0.92. Without silica, both were about twice as far off as predicting no change. Against internal photoemission, the conduction edges of insulators other than silica lay 0.5 eV too low on silicon, on average, and 0.5 eV too high on germanium. Barriers for holes were 0.7 eV too high on average, and Al₂O₃'s and HfO₂'s on silicon 0.9 to 2.3 eV too high. Nine of the alloy channels weren't compared, SiGe among them. The channel's gap, which the barrier for electrons subtracts, is unchecked, as are the density, the permittivity and the bonds.", "properties": {}}, "caveats": ["The potential feels no long-range field, and it sets where the ions near the interface end up, and so the interface's dipole. Melting eight pairs again in r²SCAN moved their mean barriers by up to 0.7 eV, and the standard errors leave that out.", "A stack has a gap if r²SCAN gives it over 0.3 eV at its one k-point. The others are averaged in, and the mean is unsound if they are the majority.", "By our own rule, a cell is partly crystallised if its cations' strongest Bragg peak is over half a perfect crystal's. Glassy ones have 0.15 to 0.4 of it, and some lie between.", "The hybrid's gaps of these glasses can miss those of real films by about 2 eV either way. Silica's is 9.9 eV against a measured 8.9 (Afanas'ev and Stesmans, 2000)."], "this_stack": {"electron_barrier_ev": 1.301, "hole_barrier_ev": 4.22, "r2scan_gap_at_one_k_point_ev": 0.843}, "mean_of_all_stacks": {"electron_barrier_ev": 1.628, "hole_barrier_ev": 3.892, "percent_with_a_gap": 80.0}, "partly_crystallised": false, "strongest_bragg_peak_of_the_cations": 0.226, "mean_atom_of_the_channel_faces": {"bonds_to_insulator_anions": 2.188, "bonds_to_insulator_cations": 0.0, "bonds_along_the_face": 0.0, "share_with_under_four_bonds": 0.0}, "largest_force_left_ev_angstrom": 0.107, "quench_ps": 14.7, "structure_from_learned_potential": {"lattice_angstrom": [[11.361, 0.0, 0.0], [0.0, 11.361, 0.0], [0.0, 0.0, 34.166]], "sites_fractional": [["Ge", 0.9822, 0.9978, 0.4112], ["Ge", 0.272, 0.2658, 0.4156], ["Ge", 0.9779, 0.4701, 0.4283], ["Ge", 0.2693, 0.7708, 0.4175], ["Ge", 0.4744, 0.9797, 0.416], ["Ge", 0.7669, 0.2745, 0.4146], ["Ge", 0.4793, 0.4754, 0.4138], ["Ge", 0.7902, 0.7748, 0.4129], ["Ge", 0.122, 0.3809, 0.3784], ["Ge", 0.3731, 0.121, 0.3737], ["Ge", 0.1272, 0.8768, 0.3752], ["Ge", 0.3757, 0.6285, 0.3758], ["Ge", 0.6218, 0.3721, 0.373], ["Ge", 0.8751, 0.1377, 0.3713], ["Ge", 0.6269, 0.8738, 0.377], ["Ge", 0.8912, 0.6173, 0.377], ["Ge", 0.0064, 0.2571, 0.3326], ["Ge", 0.2477, 0.0004, 0.3326], ["Ge", 0.0022, 0.7491, 0.3335], ["Ge", 0.248, 0.5029, 0.3347], ["Ge", 0.4987, 0.2462, 0.3326], ["Ge", 0.7472, 0.0027, 0.3337], ["Ge", 0.5033, 0.7506, 0.3339], ["Ge", 0.7521, 0.504, 0.3345], ["Ge", 0.125, 0.125, 0.291], ["Ge", 0.375, 0.375, 0.291], ["Ge", 0.125, 0.625, 0.291], ["Ge", 0.375, 0.875, 0.291], ["Ge", 0.625, 0.125, 0.291], ["Ge", 0.875, 0.375, 0.291], ["Ge", 0.625, 0.625, 0.291], ["Ge", 0.875, 0.875, 0.291], ["Ge", 0.0, 0.0, 0.2494], ["Ge", 0.25, 0.25, 0.2494], ["Ge", 0.0, 0.5, 0.2494], ["Ge", 0.25, 0.75, 0.2494], ["Ge", 0.5, 0.0, 0.2494], ["Ge", 0.75, 0.25, 0.2494], ["Ge", 0.5, 0.5, 0.2494], ["Ge", 0.75, 0.75, 0.2494], ["Ge", 0.125, 0.375, 0.2078], ["Ge", 0.375, 0.125, 0.2078], ["Ge", 0.125, 0.875, 0.2078], ["Ge", 0.375, 0.625, 0.2078], ["Ge", 0.625, 0.375, 0.2078], ["Ge", 0.875, 0.125, 0.2078], ["Ge", 0.625, 0.875, 0.2078], ["Ge", 0.875, 0.625, 0.2078], ["Ge", 0.0, 0.25, 0.1663], ["Ge", 0.25, 0.0, 0.1663], ["Ge", 0.0, 0.75, 0.1663], ["Ge", 0.25, 0.5, 0.1663], ["Ge", 0.5, 0.25, 0.1663], ["Ge", 0.75, 0.0, 0.1663], ["Ge", 0.5, 0.75, 0.1663], ["Ge", 0.75, 0.5, 0.1663], ["Ge", 0.125, 0.125, 0.1247], ["Ge", 0.375, 0.375, 0.1247], ["Ge", 0.125, 0.625, 0.1247], ["Ge", 0.375, 0.875, 0.1247], ["Ge", 0.625, 0.125, 0.1247], ["Ge", 0.875, 0.375, 0.1247], ["Ge", 0.625, 0.625, 0.1247], ["Ge", 0.875, 0.875, 0.1247], ["Ge", 0.0007, 0.0041, 0.0837], ["Ge", 0.2471, 0.2513, 0.0814], ["Ge", 0.0055, 0.4961, 0.0835], ["Ge", 0.2514, 0.7496, 0.0817], ["Ge", 0.5028, 0.0015, 0.0834], ["Ge", 0.7493, 0.248, 0.083], ["Ge", 0.4933, 0.5094, 0.0834], ["Ge", 0.7424, 0.7523, 0.0848], ["Ge", 0.1221, 0.3736, 0.0374], ["Ge", 0.3831, 0.1309, 0.0422], ["Ge", 0.1261, 0.88, 0.0428], ["Ge", 0.384, 0.639, 0.0377], ["Ge", 0.6178, 0.3797, 0.0464], ["Ge", 0.8866, 0.1343, 0.0416], ["Ge", 0.6166, 0.8698, 0.0415], ["Ge", 0.8729, 0.6245, 0.0487], ["Ge", 0.9689, 0.2869, 0.989], ["Ge", 0.2709, 0.9924, 0.0036], ["Ge", 0.9761, 0.7649, 0.0084], ["Ge", 0.2706, 0.4917, 0.9989], ["Ge", 0.4814, 0.2839, 0.0014], ["Ge", 0.7781, 0.9737, 0.0089], ["Ge", 0.4809, 0.7882, 0.9863], ["Ge", 0.7613, 0.4862, 0.009], ["Si", 0.4631, 0.4114, 0.6192], ["O", 0.9515, 0.8323, 0.858], ["O", 0.7579, 0.5493, 0.797], ["Si", 0.3959, 0.9185, 0.8739], ["O", 0.1421, 0.0484, 0.7351], ["Nb", 0.6535, 0.0845, 0.4909], ["O", 0.3444, 0.5786, 0.8732], ["Si", 0.0877, 0.2629, 0.5752], ["Nb", 0.4441, 0.4639, 0.8387], ["O", 0.5227, 0.0695, 0.4548], ["O", 0.739, 0.5283, 0.676], ["Nb", 0.7548, 0.7066, 0.7793], ["O", 0.6404, 0.4096, 0.5414], ["O", 0.6722, 0.691, 0.9058], ["Si", 0.3767, 0.0354, 0.7932], ["O", 0.6212, 0.6751, 0.5119], ["Si", 0.6153, 0.2803, 0.5616], ["O", 0.8863, 0.0646, 0.868], ["Nb", 0.836, 0.0969, 0.9237], ["O", 0.5189, 0.8634, 0.8866], ["O", 0.179, 0.3166, 0.6596], ["O", 0.737, 0.1856, 0.4571], ["Nb", 0.4572, 0.6395, 0.7743], ["Si", 0.044, 0.027, 0.6048], ["O", 0.025, 0.2051, 0.5356], ["Nb", 0.0793, 0.7591, 0.5804], ["Nb", 0.1477, 0.356, 0.8522], ["O", 0.9295, 0.7852, 0.5955], ["O", 0.5163, 0.2989, 0.5952], ["O", 0.6979, 0.024, 0.8174], ["O", 0.5545, 0.2518, 0.9564], ["Si", 0.1349, 0.4704, 0.7587], ["O", 0.0183, 0.4538, 0.7336], ["O", 0.577, 0.3708, 0.8207], ["O", 0.6921, 0.4515, 0.9051], ["Nb", 0.6306, 0.1791, 0.8139], ["O", 0.7951, 0.8051, 0.5358], ["O", 0.799, 0.4008, 0.7341], ["Nb", 0.1155, 0.0206, 0.7893], ["Si", 0.1636, 0.8759, 0.6625], ["O", 0.146, 0.9971, 0.8559], ["O", 0.2199, 0.0841, 0.9643], ["O", 0.1003, 0.4787, 0.8833], ["O", 0.7838, 0.0689, 0.528], ["O", 0.9597, 0.0738, 0.7991], ["O", 0.3572, 0.6734, 0.7254], ["Nb", 0.3066, 0.4458, 0.5424], ["O", 0.7648, 0.2286, 0.9116], ["O", 0.7624, 0.7236, 0.4602], ["Si", 0.6368, 0.8289, 0.9117], ["O", 0.5429, 0.5167, 0.4587], ["O", 0.2284, 0.2087, 0.4633], ["O", 0.197, 0.5191, 0.5075], ["O", 0.2082, 0.7042, 0.4592], ["O", 0.2539, 0.1085, 0.8008], ["O", 0.3957, 0.9411, 0.8276], ["O", 0.7091, 0.7716, 0.8337], ["Nb", 0.1993, 0.083, 0.9098], ["O", 0.3735, 0.3831, 0.9831], ["Nb", 0.673, 0.4178, 0.7704], ["O", 0.8311, 0.4104, 0.4302], ["O", 0.7054, 0.5734, 0.9702], ["O", 0.0948, 0.718, 0.5258], ["O", 0.7276, 0.2155, 0.583], ["O", 0.0124, 0.5744, 0.4658], ["O", 0.1371, 0.8632, 0.7873], ["O", 0.2054, 0.316, 0.5558], ["O", 0.2747, 0.9617, 0.6754], ["O", 0.6488, 0.911, 0.4893], ["Nb", 0.0741, 0.2014, 0.4829], ["O", 0.6056, 0.7319, 0.7602], ["O", 0.0244, 0.4083, 0.9554], ["O", 0.8358, 0.5228, 0.5988], ["O", 0.4695, 0.3965, 0.8929], ["O", 0.2249, 0.5523, 0.9511], ["O", 0.3296, 0.1658, 0.7096], ["Si", 0.7077, 0.7834, 0.4991], ["O", 0.8778, 0.5813, 0.9159], ["O", 0.3738, 0.373, 0.4309], ["O", 0.016, 0.3314, 0.461], ["O", 0.1457, 0.8042, 0.7039], ["O", 0.0056, 0.3627, 0.5948], ["O", 0.3518, 0.969, 0.7504], ["Nb", 0.8845, 0.5171, 0.7073], ["O", 0.8279, 0.3568, 0.9891], ["O", 0.5612, 0.5132, 0.6214], ["O", 0.56, 0.5005, 0.7465], ["O", 0.2429, 0.413, 0.7347], ["Nb", 0.7088, 0.589, 0.6269], ["O", 0.1165, 0.4186, 0.8019], ["O", 0.1459, 0.6143, 0.7632], ["O", 0.0638, 0.5897, 0.593], ["O", 0.1804, 0.2344, 0.8984], ["O", 0.0604, 0.9671, 0.6482], ["O", 0.4838, 0.124, 0.7934], ["O", 0.8769, 0.8975, 0.4283], ["O", 0.9622, 0.1689, 0.9515], ["O", 0.4139, 0.5908, 0.5358], ["Nb", 0.0918, 0.8547, 0.8816], ["O", 0.0272, 0.6644, 0.9728], ["Nb", 0.5977, 0.3106, 0.9072], ["Si", 0.9746, 0.4934, 0.6112], ["Nb", 0.034, 0.5517, 0.9314], ["Nb", 0.7587, 0.8183, 0.5911], ["O", 0.7018, 0.9761, 0.5931], ["Nb", 0.7993, 0.9034, 0.8364], ["Si", 0.912, 0.1649, 0.8336], ["O", 0.9072, 0.0623, 0.5968], ["O", 0.6443, 0.706, 0.5859], ["Si", 0.783, 0.085, 0.5752], ["O", 0.5258, 0.6054, 0.8257], ["O", 0.0219, 0.244, 0.8452], ["Si", 0.1258, 0.6299, 0.4892], ["O", 0.4235, 0.3795, 0.5153], ["O", 0.8791, 0.8695, 0.9867], ["O", 0.0925, 0.9318, 0.5731], ["O", 0.7664, 0.7405, 0.6428], ["O", 0.6501, 0.2515, 0.7643], ["Nb", 0.5459, 0.5286, 0.5136], ["O", 0.3479, 0.4602, 0.5968], ["O", 0.7433, 0.9168, 0.897], ["Si", 0.2754, 0.0371, 0.7153], ["O", 0.7962, 0.2375, 0.8237], ["O", 0.0182, 0.0684, 0.4572], ["O", 0.3062, 0.352, 0.8431], ["O", 0.3431, 0.7442, 0.7934], ["O", 0.3719, 0.876, 0.4361], ["O", 0.5823, 0.1918, 0.8683], ["O", 0.8519, 0.8466, 0.7863], ["O", 0.971, 0.5046, 0.6588], ["O", 0.4277, 0.6904, 0.9457], ["O", 0.3686, 0.5016, 0.7902], ["O", 0.0716, 0.9516, 0.9237], ["O", 0.289, 0.8261, 0.8866], ["O", 0.3553, 0.0412, 0.8958], ["O", 0.1143, 0.1513, 0.603], ["O", 0.3608, 0.8887, 0.9785], ["Nb", 0.294, 0.3214, 0.6914], ["Si", 0.7345, 0.5753, 0.9233], ["O", 0.1813, 0.7836, 0.6265], ["Nb", 0.2297, 0.7454, 0.7494], ["O", 0.8564, 0.6576, 0.7345], ["O", 0.7392, 0.0503, 0.965], ["O", 0.6014, 0.8458, 0.9575], ["Nb", 0.2997, 0.6639, 0.9136], ["O", 0.577, 0.1833, 0.5275], ["O", 0.4279, 0.3742, 0.6634], ["O", 0.1238, 0.6982, 0.9031]]}, "structure_after_r2scan": {"lattice_angstrom": [[11.361, 0.0, 0.0], [0.0, 11.361, 0.0], [0.0, 0.0, 34.166]], "sites_fractional": [["Ge", 0.9824, 0.9965, 0.4108], ["Ge", 0.2718, 0.2632, 0.4131], ["Ge", 0.9788, 0.4708, 0.4239], ["Ge", 0.2701, 0.7711, 0.4153], ["Ge", 0.4746, 0.9778, 0.4135], ["Ge", 0.7695, 0.2689, 0.4132], ["Ge", 0.4787, 0.4736, 0.4108], ["Ge", 0.7908, 0.7755, 0.4117], ["Ge", 0.1221, 0.3764, 0.3772], ["Ge", 0.3743, 0.1201, 0.3724], ["Ge", 0.1263, 0.8766, 0.3748], ["Ge", 0.3768, 0.6286, 0.3746], ["Ge", 0.6231, 0.3688, 0.3726], ["Ge", 0.8771, 0.1342, 0.3705], ["Ge", 0.628, 0.8731, 0.3765], ["Ge", 0.8888, 0.6183, 0.3758], ["Ge", 0.0056, 0.2556, 0.3314], ["Ge", 0.2471, 0.9997, 0.3317], ["Ge", 0.0018, 0.7486, 0.3327], ["Ge", 0.2478, 0.5013, 0.3339], ["Ge", 0.4989, 0.2461, 0.3314], ["Ge", 0.747, 0.0016, 0.3328], ["Ge", 0.5038, 0.7513, 0.3328], ["Ge", 0.7515, 0.503, 0.3336], ["Ge", 0.125, 0.125, 0.291], ["Ge", 0.375, 0.375, 0.291], ["Ge", 0.125, 0.625, 0.291], ["Ge", 0.375, 0.875, 0.291], ["Ge", 0.625, 0.125, 0.291], ["Ge", 0.875, 0.375, 0.291], ["Ge", 0.625, 0.625, 0.291], ["Ge", 0.875, 0.875, 0.291], ["Ge", 0.0, 0.0, 0.2494], ["Ge", 0.25, 0.25, 0.2494], ["Ge", 0.0, 0.5, 0.2494], ["Ge", 0.25, 0.75, 0.2494], ["Ge", 0.5, 0.0, 0.2494], ["Ge", 0.75, 0.25, 0.2494], ["Ge", 0.5, 0.5, 0.2494], ["Ge", 0.75, 0.75, 0.2494], ["Ge", 0.125, 0.375, 0.2078], ["Ge", 0.375, 0.125, 0.2078], ["Ge", 0.125, 0.875, 0.2078], ["Ge", 0.375, 0.625, 0.2078], ["Ge", 0.625, 0.375, 0.2078], ["Ge", 0.875, 0.125, 0.2078], ["Ge", 0.625, 0.875, 0.2078], ["Ge", 0.875, 0.625, 0.2078], ["Ge", 0.0, 0.25, 0.1663], ["Ge", 0.25, 0.0, 0.1663], ["Ge", 0.0, 0.75, 0.1663], ["Ge", 0.25, 0.5, 0.1663], ["Ge", 0.5, 0.25, 0.1663], ["Ge", 0.75, 0.0, 0.1663], ["Ge", 0.5, 0.75, 0.1663], ["Ge", 0.75, 0.5, 0.1663], ["Ge", 0.125, 0.125, 0.1247], ["Ge", 0.375, 0.375, 0.1247], ["Ge", 0.125, 0.625, 0.1247], ["Ge", 0.375, 0.875, 0.1247], ["Ge", 0.625, 0.125, 0.1247], ["Ge", 0.875, 0.375, 0.1247], ["Ge", 0.625, 0.625, 0.1247], ["Ge", 0.875, 0.875, 0.1247], ["Ge", 0.0046, 0.9978, 0.0828], ["Ge", 0.2505, 0.2481, 0.0826], ["Ge", 0.0059, 0.4966, 0.0839], ["Ge", 0.2539, 0.7467, 0.0811], ["Ge", 0.5057, 0.9981, 0.0828], ["Ge", 0.751, 0.2439, 0.0836], ["Ge", 0.4943, 0.5067, 0.0835], ["Ge", 0.7459, 0.7498, 0.0833], ["Ge", 0.1283, 0.3733, 0.0398], ["Ge", 0.3817, 0.1255, 0.0418], ["Ge", 0.1278, 0.8713, 0.0393], ["Ge", 0.3867, 0.6346, 0.0362], ["Ge", 0.6181, 0.374, 0.0468], ["Ge", 0.8845, 0.126, 0.0422], ["Ge", 0.6217, 0.8696, 0.0387], ["Ge", 0.8755, 0.6205, 0.0457], ["Ge", 0.975, 0.2817, 0.998], ["Ge", 0.2765, 0.9844, 0.0017], ["Ge", 0.9792, 0.7548, 0.0029], ["Ge", 0.2748, 0.4825, 0.9999], ["Ge", 0.4827, 0.2764, 0.0021], ["Ge", 0.7826, 0.9711, 0.0047], ["Ge", 0.4882, 0.7804, 0.9859], ["Ge", 0.7613, 0.4772, 0.0092], ["Si", 0.4458, 0.3916, 0.6136], ["O", 0.9512, 0.7999, 0.8568], ["O", 0.7506, 0.5008, 0.7896], ["Si", 0.3943, 0.882, 0.8694], ["O", 0.1426, 0.0322, 0.7364], ["Nb", 0.6549, 0.0755, 0.4878], ["O", 0.3687, 0.5363, 0.877], ["Si", 0.0727, 0.2502, 0.5658], ["Nb", 0.4443, 0.4254, 0.8362], ["O", 0.5234, 0.0662, 0.4527], ["O", 0.7217, 0.4944, 0.6665], ["Nb", 0.7419, 0.6624, 0.7732], ["O", 0.6358, 0.3985, 0.5402], ["O", 0.6703, 0.6632, 0.9031], ["Si", 0.3791, 0.0021, 0.7921], ["O", 0.6108, 0.6679, 0.5083], ["Si", 0.6116, 0.2668, 0.5591], ["O", 0.917, 0.07, 0.8764], ["Nb", 0.8583, 0.1234, 0.9262], ["O", 0.5163, 0.8278, 0.8826], ["O", 0.1652, 0.2768, 0.6598], ["O", 0.7419, 0.1777, 0.4557], ["Nb", 0.4446, 0.5959, 0.7694], ["Si", 0.0412, 0.0215, 0.6008], ["O", 0.9936, 0.1935, 0.5306], ["Nb", 0.0732, 0.7529, 0.5775], ["Nb", 0.1359, 0.3203, 0.8462], ["O", 0.9224, 0.781, 0.5941], ["O", 0.5094, 0.2805, 0.5919], ["O", 0.704, 0.982, 0.8146], ["O", 0.5551, 0.2334, 0.9573], ["Si", 0.1084, 0.4473, 0.7548], ["O", 0.99, 0.4211, 0.7315], ["O", 0.5735, 0.3324, 0.8166], ["O", 0.6572, 0.4369, 0.9004], ["Nb", 0.6418, 0.1373, 0.8141], ["O", 0.7864, 0.7913, 0.5336], ["O", 0.7727, 0.3568, 0.7223], ["Nb", 0.1134, 0.9931, 0.7904], ["Si", 0.1637, 0.8697, 0.6589], ["O", 0.1472, 0.9518, 0.8531], ["O", 0.2301, 0.0695, 0.9597], ["O", 0.0822, 0.4254, 0.883], ["O", 0.7778, 0.0521, 0.527], ["O", 0.9439, 0.9997, 0.8053], ["O", 0.3442, 0.6357, 0.7201], ["Nb", 0.2999, 0.4257, 0.5337], ["O", 0.7801, 0.2531, 0.9143], ["O", 0.7622, 0.7145, 0.4579], ["Si", 0.6352, 0.8, 0.9074], ["O", 0.5432, 0.5054, 0.4569], ["O", 0.2355, 0.207, 0.4607], ["O", 0.1983, 0.5159, 0.5014], ["O", 0.2102, 0.71, 0.4582], ["O", 0.2584, 0.0731, 0.802], ["O", 0.3944, 0.895, 0.8226], ["O", 0.7102, 0.7175, 0.8279], ["Nb", 0.2028, 0.0467, 0.9064], ["O", 0.3778, 0.3763, 0.9823], ["Nb", 0.6638, 0.3749, 0.7639], ["O", 0.8345, 0.4043, 0.428], ["O", 0.7023, 0.5464, 0.9672], ["O", 0.0912, 0.71, 0.5236], ["O", 0.7229, 0.2028, 0.5813], ["O", 0.0139, 0.5787, 0.4609], ["O", 0.1414, 0.8395, 0.7819], ["O", 0.1816, 0.2934, 0.5372], ["O", 0.2731, 0.9536, 0.674], ["O", 0.6457, 0.9011, 0.4851], ["Nb", 0.0801, 0.2074, 0.4818], ["O", 0.5909, 0.6897, 0.7552], ["O", 0.0243, 0.4078, 0.9613], ["O", 0.8268, 0.5077, 0.5921], ["O", 0.4595, 0.3285, 0.8854], ["O", 0.222, 0.5365, 0.9517], ["O", 0.3286, 0.1526, 0.7106], ["Si", 0.7013, 0.7735, 0.4958], ["O", 0.8685, 0.5379, 0.9118], ["O", 0.3638, 0.3813, 0.4266], ["O", 0.0257, 0.3374, 0.4597], ["O", 0.145, 0.7909, 0.699], ["O", 0.0089, 0.3575, 0.5878], ["O", 0.3574, 0.9501, 0.7474], ["Nb", 0.8629, 0.4785, 0.6994], ["O", 0.832, 0.3458, 0.9935], ["O", 0.5364, 0.5009, 0.6141], ["O", 0.5445, 0.4541, 0.7414], ["O", 0.2189, 0.393, 0.7314], ["Nb", 0.6925, 0.5674, 0.6192], ["O", 0.0989, 0.4073, 0.7999], ["O", 0.1213, 0.5922, 0.7549], ["O", 0.0517, 0.5853, 0.5912], ["O", 0.1579, 0.1883, 0.8895], ["O", 0.0639, 0.9645, 0.6444], ["O", 0.4888, 0.0872, 0.7976], ["O", 0.8759, 0.8977, 0.4289], ["O", 0.982, 0.1741, 0.9571], ["O", 0.4079, 0.5698, 0.5342], ["Nb", 0.0942, 0.8153, 0.8806], ["O", 0.013, 0.6664, 0.9613], ["Nb", 0.5978, 0.2801, 0.9068], ["Si", 0.9645, 0.4821, 0.6056], ["Nb", 0.0273, 0.5291, 0.9283], ["Nb", 0.7518, 0.8023, 0.5884], ["O", 0.7005, 0.9616, 0.5927], ["Nb", 0.7998, 0.8525, 0.8317], ["Si", 0.9226, 0.1209, 0.8314], ["O", 0.9034, 0.0565, 0.5958], ["O", 0.6336, 0.6921, 0.5812], ["Si", 0.7786, 0.0719, 0.5738], ["O", 0.5187, 0.5686, 0.8205], ["O", 0.0476, 0.1843, 0.8221], ["Si", 0.1258, 0.6294, 0.4853], ["O", 0.4214, 0.3637, 0.5087], ["O", 0.8818, 0.8638, 0.9848], ["O", 0.0839, 0.9237, 0.5691], ["O", 0.7561, 0.7113, 0.6384], ["O", 0.6572, 0.2056, 0.7638], ["Nb", 0.5434, 0.5176, 0.5113], ["O", 0.3263, 0.4215, 0.5891], ["O", 0.7396, 0.8738, 0.886], ["Si", 0.2745, 0.0227, 0.7155], ["O", 0.8091, 0.1962, 0.8215], ["O", 0.0246, 0.0773, 0.4537], ["O", 0.2911, 0.3282, 0.8399], ["O", 0.3293, 0.7008, 0.7882], ["O", 0.3728, 0.8754, 0.434], ["O", 0.6148, 0.1546, 0.87], ["O", 0.8435, 0.7949, 0.7791], ["O", 0.9586, 0.4771, 0.6533], ["O", 0.4232, 0.6782, 0.9461], ["O", 0.365, 0.4574, 0.7871], ["O", 0.0918, 0.9121, 0.9237], ["O", 0.2897, 0.79, 0.8838], ["O", 0.3575, 0.008, 0.8896], ["O", 0.1124, 0.1445, 0.5946], ["O", 0.3728, 0.8855, 0.9776], ["Nb", 0.2818, 0.3015, 0.6896], ["Si", 0.7262, 0.5455, 0.9204], ["O", 0.1802, 0.7794, 0.6222], ["Nb", 0.2202, 0.7146, 0.7433], ["O", 0.8338, 0.6187, 0.7255], ["O", 0.7546, 0.0388, 0.9573], ["O", 0.6057, 0.8273, 0.953], ["Nb", 0.3069, 0.6316, 0.9129], ["O", 0.5759, 0.1733, 0.5244], ["O", 0.4075, 0.3591, 0.658], ["O", 0.1311, 0.6526, 0.8946]]}, "definitions": "The barrier for holes is the channel's valence edge less the insulator's, and that for electrons is the insulator's conduction edge less the channel's. By our own rule, the glass's valence edge passes over one filled level for every 20 anions, which in oxides usually puts it 0.2 to 0.7 eV under the highest, and with nitrogen can put it further. Its conduction edge passes over up to as many empty levels that are spread over fewer than ten atoms.", "run_times": ["r²SCAN and HSE06 on the channel's crystal in our DFT code (8 atoms): 44 s on 16 vCPUs (Intel Xeon).", "melt, quench and vibrations of the glass with PET-MAD, 6 runs (99 atoms): 994 to 1,351 s each on 4 vCPUs (Intel Xeon).", "r²SCAN relaxation of the glass in our DFT code, 6 runs (99 atoms): 236 to 1,451 s each on 16 vCPUs (AMD EPYC, Intel Xeon).", "levels of the glass in our DFT code, once with HSE06 and twice with dielectric-dependent PBE0, 6 runs (99 atoms): 234 to 504 s each on 16 vCPUs (AMD EPYC, Intel Xeon).", "melt and quench of the insulator on the channel with PET-MAD, 10 runs (236 atoms): 551 to 1,412 s each on 16 vCPUs (AMD EPYC, Intel Xeon).", "r²SCAN relaxation of the stack in our DFT code, 10 runs (236 atoms): 270 to 757 s each on 16 vCPUs (AMD EPYC, Intel Xeon)."]}